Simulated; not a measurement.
{"formula": "Rb2AmBr6", "space_group": "C2/m", "property": "refractive index and optical absorption", "method": {"name": "r²SCAN+rVV10 by independent particles, moved to HSE06's gap, without excitons, local fields, phonons or spin–orbit coupling", "program": "dft", "known_error": "We have no test on magnets, and in our tests on 54 other crystals with direct gaps over 1.2 eV, it missed the refractive index measured below the gap by 3% on average."}, "notes": ["Spin–orbit coupling, which is left out, splits a partly filled f shell, and may change the gap and this spectrum markedly.", "The onsets share the error of HSE06's gap. We have no test on such magnets, and in our tests on four magnetic dioxides of actinides HSE06 missed the measured gap by 0.3 eV on average.", "Coordinates of k are in the reciprocal axes of the conventional cell.", "The remaining notes are on the crystal's structure and ground state.", "Nearly all the compounds of Am from which the hull is built are copies of like elements' compounds, so a missing competing phase is likelier than usual.", "A partly filled 5f shell has several states in r²SCAN, and a calculation can end in one that is up to 0.1 eV per atom above the lowest, with another gap and another ranking of the magnetic orders. An order of the 5f electrons can distort a crystal far more here than it really does: in our tests it strained a cubic one by 3.5%. In our tests against measurement, r²SCAN bound trivalent americium too weakly, by about 0.8 eV for each Am atom, and tetravalent by 0.4. So it can make americium divalent where it really isn't.", "r²SCAN puts the filled 5f levels of americium too high and the empty ones too low, so the real gap may be much wider than r²SCAN's, as it was by 1.5 to 2 eV in our tests of three dioxides.", "r²SCAN+rVV10 can choose the wrong magnetic order, or give one to a crystal that really has none."], "caution": "Some of these results are doubtful; see the notes after them.", "values": {"refractive_index_at_long_wavelengths": 2.26, "electronic_permittivity": 5.09, "refractive_index_at_589_nm": 1.62, "refractive_index_at_589_nm_by_polarisation": {"at 40° from a": 1.53, "along b": 1.56, "at 38° from c": 1.76}, "birefringence_at_long_wavelengths": 0.457, "birefringence_at_589_nm": 0.234, "abbe_number": null, "onset_of_direct_absorption_at_1_per_μm_eV": 1.16, "onset_above_band_gap_eV": 0.11, "onset_of_direct_absorption_at_10_per_μm_eV": 1.26, "direct_absorption_at_589_nm_per_μm": 9.5, "efficiency_of_an_ideal_solar_cell_0.5_μm_thick_by_direct_absorption_percent": 29.1}, "structure": {"cell": {"a": 13.189, "b": 7.568, "c": 6.214, "beta": 92.43}, "sites": [["Rb", "4i", 0.3303, 0, 0.7553], ["Am", "2a", 0, 0, 0], ["Br", "4i", 0.175, 0, 0.2673], ["Br", "8j", 0.0865, 0.2594, 0.7616]], "relaxed_in": "r²SCAN+rVV10", "starting_structure": "a guess, made by putting other elements into a structure that a learned potential had relaxed, and scaling its cell"}, "ground_state": {"method": "r²SCAN+rVV10", "program": "dft", "energy_above_hull_meV_per_atom": 49, "magnetic_order": "ferromagnetic", "kind_of_order_is_decided_in_this_method": false}, "notes_on_the_results": {"notes": ["Every transition is moved up by 0.80 eV, which makes the least direct gap 1.16 eV, as in HSE06. The band gap in HSE06 is 1.05 eV, and without phonons nothing is absorbed between the two.", "The transition across r²SCAN+rVV10's least direct gap, at a point near k = (0, 0.42, 0), is weak: its Kane energy 2|p|²/m is 0.15 eV, as a mean over polarisations. No transition at that point up to 3.0 eV higher has a mean Kane energy of 1 eV.", "Some polarisation reaches 1 per μm at 1.16 eV, and at 1.25 eV all of them do, a spread of 0.09 eV. The first polarisation lies nearly perpendicular to the bc plane and the last at 4° from c, 90° apart.", "Up to 8 eV, the mean ε₂, smoothed by 0.1 eV, has 5 peaks, of which the lowest in energy and the most prominent are 5.6 at 1.4 eV, 1.4 at 3.2 eV, 2.0 at 6.0 eV and 2.6 at 7.2 eV.", "Light of 589 nm lies above the direct gap, so the index there is the real part of a complex one, which we haven't tested and which can change fast with the wavelength. The mean index doesn't rise from 656 nm to 486, where it is 1.72 and 1.69, so it has no Abbe number.", "Sunlight (AM1.5G) offers 45.7 mA/cm² above the band gap of 1.05 eV, of which a film 500 nm thick on a mirror, with no reflection at its front, absorbs 41.7 by direct transitions. With only the radiative loss of a perfect absorber with that gap, a film's efficiency would be 29.1%. That is as uncertain as the absorption near the edge.", "The shift exceeds the gap that it corrects, so the strength of the absorption near the edge is uncertain. Where that absorption is strong, the index is uncertain too, even at long wavelengths. In a magnet one shift for all transitions is crude, and those within an ion's own shell, which colour many such crystals, are missing. With Am, spin–orbit coupling could lower the edge by anything from almost nothing to about 1.2 eV, and no value from this spectrum is corrected for that. If p, d or f levels of Am form a band edge, spin–orbit coupling mixes them, which can brighten a weak or forbidden transition, though not one that parity forbids, and can shrink the spread between polarisations. r²SCAN+rVV10 misplaces the f levels of Am, so the transitions from or to them are unreliable.", "The remaining notes are on the crystal's structure and ground state.", "The crystal's relaxation began in space group P-3m1 with 9 atoms in the primitive cell, and didn't keep that symmetry.", "Another structure of this formula, one built by analogy with a form of Rb₂CeBr₆, in space group P2_1/c, lies 12 meV per atom below the crystal.", "The ground state's moments on americium are the spins alone, without the orbital moments that spin–orbit coupling brings. The real moments on americium, and their order, may be quite different, or they may vanish.", "The magnetic order is undecided, since the lowest states are too close to rank with confidence.", "The gap depends on the order: in r²SCAN+rVV10 and on the same k-points, another state, with opposed spins and no net moment, has a gap that is 0.11 eV wider."]}, "run_times": {"this_property": ["HSE06 single point with band energies, 2 runs (9 atoms, 30 k-points, bands at 10 k-points, spin-polarised): 5.2 to 5.4 min each on 16 vCPUs (Intel Xeon).", "PBEsol+U single point, 2 runs (9 atoms, 9 k-points, spin-polarised): 8 to 24 s each on 4 vCPUs (Intel Xeon).", "PBEsol+U search for the lowest filling of the orbitals (9 atoms, 9 k-points, spin-polarised, light settings): 17 s on 4 vCPUs (Intel Xeon).", "r²SCAN+rVV10 single point with independent-particle optics, 2 runs (9 atoms, 120 k-points, spin-polarised): 80 s (1 k-point for the optics, 25 empty bands) and 94 s (66 empty bands, k·p interpolation between the k-points) on 16 vCPUs.", "Together these used 3.6 vCPU-hours."]}}